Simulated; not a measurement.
{"formula": "OsB2", "space_group": "Pmmn", "property": "Mössbauer parameters", "of": {"nucleus": "189Os"}, "method": {"name": "r²SCAN", "program": "our DFT code", "known_error": "These runs use's own PAW data, which differ from the ground state's."}, "notes": ["The parameters are for atoms at rest. Velocities are for the γ ray of 36.2 keV. The coupling is eQVzz, for the ground level's tabulated quadrupole moment Q of +860 mb (Stone, IAEA, INDC(NDS)-0833, 2021).", "The isomer shift is against a source of ¹⁸⁹Ir, from the density at the nucleus by a straight line that is fitted to the measured shifts of 5 sites. So few sites, none of them in an alloy, make the known error itself unsure, and three of them are complex ions, which we calculated in salts of our own choice. We haven't compared this nucleus's calculated couplings with measured ones.", "Spin–orbit coupling is left out, which can move the gradients at and beside Os. In our tests it moved some heavy elements' by next to nothing, and Bi's in Bi₂Se₃ by over half.", "Where the asymmetry is near 1, the signs and Vzz's axis say little."], "caution": "The crystal's structure or ground state is in some doubt; see the notes after the results.", "structure": {"origin_choice": 2, "cell": {"a": 2.876, "b": 4.683, "c": 4.075}, "sites": [["Os", "2a", 0.25, 0.25, 0.1561], ["B", "4e", 0.25, 0.0557, 0.6388]], "relaxed_in": "r²SCAN", "starting_structure": "a measured one from the Crystallography Open Database"}, "values": {"sites": {"Os": {"isomer_shift_mm_per_s": 0.28, "quadrupole_coupling_mm_per_s": -6.48, "Vzz_1e21_V_per_m2": -9.1, "asymmetry": 0.94, "Vzz_axis": "along c"}}}, "ground_state": {"method": "r²SCAN", "program": "our DFT code", "energy_above_hull_meV_per_atom": 0, "magnetic_order": "none"}, "notes_on_the_results": {"notes": ["By Löwdin's projections in our DFT code, Os's d orbitals hold 6.80 electrons, and dxy + dx²−y² − (dxz + dyz)/2 − dz² is +0.24, with z along the axis of Vzz. These counts move charge from anions to cations, so they compare only between sites with like neighbours, and to about 0.03 electron. A positive imbalance makes Vzz more positive, but uneven p orbitals, which aren't counted, often outweigh it.", "The remaining notes are on the crystal's structure and ground state.", "Only estimates put some other structures of this formula higher, so one may still be lower. They rest partly on a stored DFT result in VASP's r²SCAN, shifted by a fit to the scale of our DFT code's r²SCAN, and partly on a structure that a learned potential relaxed, and DFT didn't."]}, "run_times": {"this_property": ["Our DFT code, r²SCAN single point with electric field gradients (6 atoms, 6,720 k-points): 29 s on 4 vCPUs (Intel Xeon).", "Our DFT code, r²SCAN single point with electric field gradients on a coarser k-mesh as a check (6 atoms, 3,300 k-points): 16 s on 4 vCPUs (Intel Xeon).", "Our DFT code, r²SCAN single point (6 atoms, 1,584 k-points): 10 s on 4 vCPUs (AMD EPYC).", "Together these used 3.7 vCPU-minutes."]}}